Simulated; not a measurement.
{"material": "amorphous SiO₂/largely crystalline HfO₂ with an oxide layer of 75% V and 25% Nb", "family": "dipole layers between amorphous silica and largely crystalline hafnia", "design": {"dopant": "V", "codopant": "Nb", "share": 25}, "added_cations_1e14_per_cm2": {"Nb": 1.81, "V": 5.44}, "method": "Learned potentials made this structure. NEP89 quenched the two films, and PET-MAD relaxed them, and then, with every mass set to 25 u, melted the middle of the stack at 5000 K, held it at 3200 K for 4.5 ps, cooled it to 1400 K in 9 ps and then to 100 K, and relaxed it. r²SCAN at 500 eV (PAW, Γ point, dipole correction) then relaxed it for up to 12 steps, towards 0.12 eV/Å. Atoms tagged 0 stayed where the potentials put them, and those tagged 2 moved as one body. The undoped stacks' and crystalline oxides' values were calculated beforehand in the DFT code, with the same PAW files. A threshold shift is the vacuum step of a blank, which is the same stack with a layer of HfO₂, less this stack's.", "check_against_measurements": "This method missed its check: for six elements, differences between mean shifts were 0.32 V off, where 0.25 was allowed and predicting no change gives 0.44. That supports a large change's direction, and not its size. The other quantities are unchecked. No measured shift was compared for Nb. No measured shift was compared for V.", "limits": "There is no silicon channel, gate metal or fixed charge, and the layer was put at the interface by hand. The potentials have no explicit long-range electrostatics. PET-MAD's energies favour large dipoles more than r²SCAN's do, so it probably exaggerates differences between layers. The slab's free faces can set its gap. The melt's height is fixed by an assumed volume for each oxide, which the added thickness mostly repeats.", "note": "This is one small glass. Its step scatters from glass to glass by 0.6 to 1.2 V, depending on the layer, so only the mean of many is a prediction. A state's shares are as the DFT code divides it among the atoms, and another division would give other shares.", "zero_of_the_shifts": "The blank only adds HfO₂ to HfO₂, which should shift nothing, yet its vacuum step lies 0.26 ± 0.05 V from that of the stack with no layer, for an unknown cause. So the zero of these shifts is unsure by about that much, and those from the blank were mostly more negative than the measured ones.", "threshold_shift_of_all_cells_V": {"mean": -0.271, "standard_error": 0.072, "cells": 125, "mean_from_the_stack_with_no_layer": -0.012}, "left_out_of_the_mean_because": "the gap was under 0.2 eV", "r2SCAN": {"vacuum_step_hafnia_less_silica_eV": -3.192, "slab_gap_eV": 0.019, "highest_filled_state_shares": {"O": 0.95, "Si": 0.05, "Hf": 0.0, "V": 0.0, "Nb": 0.0}, "lowest_empty_state_shares": {"O": 0.2, "Si": 0.0, "Hf": 0.01, "V": 0.77, "Nb": 0.01}, "threshold_shift_V": 1.622, "largest_force_left_eV_per_angstrom": 0.083, "dopants": {"Nb": {"effective_coordination_number": 4.95, "oxygen_bond_angstrom": 1.941, "share_of_its_oxygens_on_Si": 0.0, "share_of_its_oxygens_on_Hf": 0.67}, "V": {"effective_coordination_number": 3.75, "oxygen_bond_angstrom": 1.738, "share_of_its_oxygens_on_Si": 0.22, "share_of_its_oxygens_on_Hf": 0.48}}, "Si_O_Si_bridges": 45, "oxygens_on_one_Si": 6, "O_O_bonds": 0}, "structure_from_the_learned_potentials": {"cell_angstrom": [10.5, 10.5, 30.0], "elements": "O Si Si O O Si Si O O Si O O O O O O Si Si O O O O O Si O O O O O Si O O Si Si Si O O O O O Si O Si O O Si O Si O O O O O O Si Si Si O Si O Si O O O O O Si Si Si O O O O O O O Hf O O Hf Hf O Hf O Hf O O Hf O O O Hf O O Hf O Hf O O Hf O O O O Hf O O O Hf Hf O O O Hf O Hf O Hf O O O Hf O Hf O Hf O O O Hf O O Hf O O Hf O Hf O O O Hf O O O V O O O Nb O O Nb V V O O O O O O O O O O V O V O O V O", "tags": "0111011010010010000011001111000001011000110100110100011000110100110110001221211212112121121222211112112222122112222121112112211212111221221121221111111111111111111111111111", "positions_angstrom": [[3.617, 1.126, 7.414], [0.983, 2.259, 13.16], [9.204, 2.809, 11.194], [9.438, 1.435, 10.401], [2.63, 7.328, 5.588], [6.805, 6.028, 11.914], [3.534, 1.582, 11.614], [6.095, 4.151, 5.825], [6.651, 6.987, 13.232], [1.507, 3.139, 6.21], [9.418, 0.23, 6.042], [1.792, 8.294, 9.927], [2.141, 4.634, 5.971], [0.182, 6.115, 6.034], [6.238, 2.946, 10.137], [10.441, 2.784, 5.878], [6.279, 2.517, 6.015], [1.749, 6.162, 6.364], [7.219, 9.412, 6.893], [8.988, 1.961, 7.964], [3.326, 0.057, 12.16], [10.341, 2.98, 12.329], [2.459, 2.173, 5.314], [8.832, 9.543, 6.994], [0.215, 2.393, 16.978], [4.52, 8.691, 10.914], [8.231, 6.271, 11.172], [2.412, 7.975, 12.335], [9.32, 8.074, 6.598], [2.61, 7.685, 8.683], [4.846, 8.746, 6.354], [6.202, 2.205, 7.614], [6.778, 5.261, 6.815], [5.588, 7.634, 14.276], [9.443, 6.507, 6.97], [0.965, 0.801, 8.794], [7.822, 2.538, 12.038], [1.699, 2.822, 7.805], [9.465, 6.393, 8.601], [7.808, 2.2, 5.563], [1.114, 7.821, 11.309], [5.712, 6.394, 10.801], [3.26, 8.761, 6.131], [0.314, 6.436, 10.948], [5.09, 1.649, 5.298], [9.194, 1.832, 6.34], [3.245, 1.731, 10.029], [3.703, 8.993, 12.26], [9.324, 9.931, 8.493], [9.362, 4.177, 10.28], [3.969, 6.852, 8.997], [2.619, 8.9, 7.609], [6.53, 4.688, 8.315], [8.819, 9.603, 14.228], [6.305, 3.024, 11.729], [3.077, 2.262, 8.441], [6.088, 8.315, 7.261], [6.265, 6.781, 6.77], [9.474, 5.818, 10.183], [2.407, 2.406, 12.454], [3.602, 1.123, 5.784], [4.992, 2.154, 12.164], [8.343, 5.433, 6.47], [1.749, 6.509, 7.971], [4.69, 8.774, 13.542], [0.386, 7.943, 18.438], [5.746, 3.326, 8.692], [9.894, 0.921, 8.917], [5.083, 7.557, 9.935], [5.972, 8.356, 8.893], [3.092, 10.142, 5.281], [4.138, 3.494, 8.542], [10.086, 10.008, 16.923], [0.272, 7.85, 22.696], [0.32, 9.601, 24.65], [2.905, 1.003, 18.6], [1.686, 9.6, 23.176], [8.124, 6.371, 18.444], [5.582, 2.88, 16.577], [6.935, 2.593, 23.194], [7.207, 2.286, 17.732], [5.524, 0.848, 22.706], [3.069, 5.877, 18.545], [2.665, 7.672, 19.518], [9.527, 4.344, 24.286], [5.629, 7.974, 19.414], [8.379, 9.597, 24.716], [0.653, 4.398, 20.537], [4.185, 9.993, 20.685], [8.046, 4.343, 22.907], [2.585, 1.965, 16.428], [6.935, 6.094, 23.194], [3.122, 9.598, 24.71], [8.381, 6.097, 24.716], [1.686, 2.599, 23.173], [7.928, 1.119, 19.393], [2.548, 0.829, 20.54], [1.598, 9.554, 21.111], [6.344, 4.532, 12.345], [6.938, 9.595, 23.19], [1.927, 9.67, 16.811], [0.534, 0.768, 19.323], [5.565, 2.593, 24.666], [5.52, 4.342, 22.708], [1.685, 6.1, 23.176], [2.801, 7.85, 22.892], [1.613, 6.105, 21.171], [8.05, 7.845, 22.902], [9.525, 7.846, 24.286], [0.602, 7.815, 20.486], [7.13, 6.19, 20.969], [5.521, 7.839, 22.707], [8.38, 2.593, 24.719], [9.527, 0.846, 24.285], [5.566, 6.091, 24.666], [7.688, 8.035, 19.89], [0.27, 4.348, 22.694], [5.86, 0.805, 20.526], [4.583, 9.344, 17.344], [5.488, 1.378, 18.557], [0.322, 2.599, 24.651], [5.051, 3.938, 20.588], [9.781, 5.983, 20.356], [4.268, 4.347, 24.288], [5.564, 9.595, 24.657], [8.223, 9.514, 16.209], [7.375, 8.806, 17.958], [2.804, 0.847, 22.89], [9.395, 9.04, 20.383], [4.268, 7.846, 24.288], [7.686, 0.874, 16.476], [9.444, 3.158, 20.401], [9.509, 1.057, 20.516], [2.799, 4.352, 22.892], [0.321, 6.097, 24.652], [4.213, 7.937, 20.756], [0.274, 0.853, 22.694], [4.27, 0.846, 24.286], [6.378, 8.246, 15.619], [4.172, 2.132, 20.772], [8.052, 0.846, 22.899], [8.142, 4.802, 19.843], [3.123, 2.598, 24.702], [3.123, 6.1, 24.707], [4.479, 6.528, 14.764], [0.526, 8.284, 16.821], [0.748, 8.716, 14.666], [1.052, 3.161, 14.548], [2.005, 7.088, 16.608], [1.296, 0.738, 17.445], [2.73, 4.585, 16.393], [9.523, 7.544, 16.326], [4.101, 2.413, 17.555], [8.78, 5.567, 16.938], [2.874, 6.1, 15.388], [0.585, 0.744, 13.591], [6.423, 3.984, 19.152], [10.437, 4.918, 16.25], [4.205, 5.801, 20.34], [6.666, 2.595, 21.184], [7.694, 5.533, 15.814], [1.393, 4.801, 18.76], [8.537, 3.963, 17.798], [4.637, 6.662, 17.43], [1.924, 5.884, 14.162], [10.404, 9.595, 13.588], [3.853, 3.842, 18.712], [1.059, 3.656, 16.157], [0.016, 8.843, 11.992], [6.891, 9.608, 21.068], [5.57, 8.134, 17.47], [1.571, 2.582, 21.073]]}, "structure_after_r2SCAN": {"cell_angstrom": [10.5, 10.5, 30.0], "elements": "O Si Si O O Si Si O O Si O O O O O O Si Si O O O O O Si O O O O O Si O O Si Si Si O O O O O Si O Si O O Si O Si O O O O O O Si Si Si O Si O Si O O O O O Si Si Si O O O O O O O Hf O O Hf Hf O Hf O Hf O O Hf O O O Hf O O Hf O Hf O O Hf O O O O Hf O O O Hf Hf O O O Hf O Hf O Hf O O O Hf O Hf O Hf O O O Hf O O Hf O O Hf O Hf O O O Hf O O O V O O O Nb O O Nb V V O O O O O O O O O O V O V O O V O", "tags": "0111011010010010000011001111000001011000110100110100011000110100110110001221211212112121121222211112112222122112222121112112211212111221221121221111111111111111111111111111", "positions_angstrom": [[3.617, 1.126, 7.414], [0.962, 2.176, 13.106], [9.187, 2.782, 11.171], [9.401, 1.401, 10.396], [2.63, 7.328, 5.588], [6.814, 5.978, 11.851], [3.545, 1.537, 11.589], [6.095, 4.151, 5.825], [6.619, 6.988, 13.119], [1.507, 3.139, 6.21], [9.418, 0.23, 6.042], [1.794, 8.298, 9.921], [2.141, 4.634, 5.971], [0.182, 6.115, 6.034], [6.24, 2.937, 10.136], [10.441, 2.784, 5.878], [6.279, 2.517, 6.015], [1.749, 6.162, 6.364], [7.219, 9.412, 6.893], [8.988, 1.961, 7.964], [3.345, 0.006, 12.11], [10.342, 2.943, 12.293], [2.459, 2.173, 5.314], [8.832, 9.543, 6.994], [0.169, 2.183, 16.837], [4.564, 8.576, 10.976], [8.266, 6.221, 11.174], [2.374, 7.948, 12.329], [9.32, 8.074, 6.598], [2.61, 7.685, 8.683], [4.846, 8.746, 6.354], [6.202, 2.205, 7.614], [6.778, 5.261, 6.815], [5.534, 7.536, 14.18], [9.443, 6.507, 6.97], [0.95, 0.801, 8.793], [7.818, 2.529, 12.04], [1.699, 2.822, 7.805], [9.465, 6.393, 8.601], [7.808, 2.2, 5.563], [1.108, 7.777, 11.272], [5.77, 6.301, 10.686], [3.26, 8.761, 6.131], [0.335, 6.382, 10.925], [5.09, 1.649, 5.298], [9.194, 1.832, 6.34], [3.25, 1.71, 10.015], [3.684, 8.943, 12.256], [9.324, 9.931, 8.493], [9.366, 4.139, 10.249], [3.969, 6.852, 8.997], [2.619, 8.9, 7.609], [6.53, 4.688, 8.315], [8.739, 9.482, 14.078], [6.299, 2.999, 11.725], [3.077, 2.262, 8.441], [6.088, 8.315, 7.261], [6.265, 6.781, 6.77], [9.487, 5.78, 10.157], [2.4, 2.325, 12.437], [3.602, 1.123, 5.784], [4.99, 2.12, 12.156], [8.343, 5.433, 6.47], [1.749, 6.509, 7.971], [4.617, 8.732, 13.579], [0.37, 7.724, 18.228], [5.746, 3.326, 8.692], [9.877, 0.917, 8.912], [5.109, 7.512, 9.918], [5.972, 8.356, 8.893], [3.092, 10.142, 5.281], [4.138, 3.494, 8.542], [10.034, 9.807, 16.776], [0.286, 7.556, 22.476], [0.334, 9.307, 24.431], [2.899, 0.767, 18.387], [1.7, 9.305, 22.956], [8.071, 6.193, 18.248], [5.575, 2.69, 16.361], [6.949, 2.298, 22.974], [7.215, 2.127, 17.492], [5.538, 0.553, 22.486], [3.079, 5.571, 18.318], [2.648, 7.369, 19.297], [9.541, 4.049, 24.066], [5.645, 7.68, 19.277], [8.393, 9.303, 24.496], [0.649, 4.083, 20.31], [4.198, 9.711, 20.455], [8.06, 4.048, 22.688], [2.541, 1.814, 16.276], [6.949, 5.799, 22.974], [3.136, 9.303, 24.49], [8.395, 5.802, 24.496], [1.7, 2.304, 22.953], [7.926, 0.864, 19.126], [2.561, 0.546, 20.319], [1.641, 9.243, 20.895], [6.329, 4.508, 12.34], [6.952, 9.3, 22.97], [1.897, 9.505, 16.57], [0.541, 0.497, 19.141], [5.579, 2.298, 24.447], [5.533, 4.048, 22.488], [1.699, 5.805, 22.956], [2.815, 7.556, 22.672], [1.627, 5.801, 20.949], [8.063, 7.55, 22.683], [9.539, 7.551, 24.066], [0.618, 7.522, 20.248], [7.154, 5.9, 20.767], [5.535, 7.544, 22.487], [8.394, 2.298, 24.5], [9.541, 0.552, 24.065], [5.58, 5.797, 24.447], [7.698, 7.762, 19.7], [0.283, 4.054, 22.475], [5.865, 0.526, 20.274], [4.536, 9.081, 17.264], [5.491, 1.15, 18.326], [0.336, 2.304, 24.432], [5.062, 3.658, 20.385], [9.813, 5.72, 20.105], [4.282, 4.052, 24.068], [5.578, 9.301, 24.437], [8.169, 9.331, 16.061], [7.34, 8.638, 17.835], [2.817, 0.553, 22.67], [9.411, 8.82, 20.191], [4.282, 7.552, 24.068], [7.648, 0.677, 16.263], [9.455, 2.881, 20.151], [9.453, 0.701, 20.273], [2.813, 4.057, 22.672], [0.335, 5.802, 24.433], [4.171, 7.646, 20.555], [0.288, 0.558, 22.474], [4.283, 0.551, 24.067], [6.345, 8.075, 15.533], [4.184, 1.848, 20.561], [8.066, 0.551, 22.68], [8.171, 4.559, 19.547], [3.136, 2.304, 24.483], [3.136, 5.806, 24.488], [4.455, 6.38, 14.589], [0.502, 8.118, 16.614], [0.653, 8.575, 14.532], [1.055, 3.066, 14.497], [1.994, 6.944, 16.397], [1.262, 0.545, 17.254], [2.75, 4.459, 16.255], [9.471, 7.304, 16.142], [4.115, 2.168, 17.336], [8.76, 5.499, 16.669], [2.844, 5.949, 15.199], [0.534, 0.666, 13.542], [6.431, 3.7, 18.973], [10.427, 4.766, 16.146], [4.21, 5.524, 20.138], [6.68, 2.28, 20.972], [7.666, 5.374, 15.561], [1.4, 4.459, 18.52], [8.504, 3.792, 17.57], [4.645, 6.416, 17.264], [1.885, 5.714, 13.983], [10.331, 9.516, 13.482], [3.874, 3.571, 18.527], [1.047, 3.511, 16.117], [-0.025, 8.809, 11.887], [6.927, 9.368, 20.861], [5.562, 7.898, 17.355], [1.612, 2.316, 20.864]]}, "run_times": ["melt and quench of 2 cells with the learned potential PET-MAD, 64 runs (172 atoms): 3,737 to 7,446 s each on 4 vCPUs (AMD EPYC, Intel Xeon).", "r²SCAN relaxation, 128 runs (172 atoms): 113 to 1,363 s each on 16 vCPUs (AMD EPYC, Intel Xeon).", "HSE06 single point, 4 runs (172 atoms): 660 to 1,230 s each on 16 vCPUs (AMD EPYC, Intel Xeon)."]}